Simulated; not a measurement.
{"formula": "Ga2SbAs", "space_group": "I-42d", "property": "point defect", "of": {"defect": "As on Ga's site"}, "method": {"name": "HSE06 supercell at one k-point, with the atoms held where r²SCAN+rVV10 left them after a search in PBEsol, and corrected for its size", "program": "VASP 6.6.1, with our DFT code for the band gap and the permittivities, our DFT code for the step to the valence-band top, and pydefect 0.10.1 for the correction", "known_error": "This sort of defect wasn't checked systematically, but donors' levels deeper than 0.1 eV were 0.3 eV from measured ones on average, and anion vacancies' 0.5 eV. Any check of this hybrid's levels against measurement, here or in the notes, used r²SCAN's step from the supercell's highest filled level to the valence-band top. None was repeated with the hybrid's own step, which is used here. That step is calculated in our DFT code, and is taken to be the same in VASP."}, "notes": ["Charges from +2 to −4 were calculated, in a supercell of 48 atoms whose images lie 11.0 Å apart. There, at one mean-value k-point, away from Γ, VASP relaxed 23 defect structures with PBEsol, and then, with r²SCAN+rVV10, the best at each charge that the defect held. A relaxation stops, often at its first step in the second functional, once it is predicted to gain under 4 meV more in the first or 8 meV in the second, and that gain is counted. One that runs out of steps may have up to 50 meV left. The size correction (after Kumagai and Oba) uses a static permittivity of 15.0 to 15.2 by axis.", "Only the nearest neighbours are listed, so longer bonds may be left out.", "The remaining notes are on the crystal's structure and ground state.", "Without spin–orbit coupling, a narrow gap in r²SCAN+rVV10 of a compound of Sb, Te, Hg or Tl can be too wide as well as too narrow.", "With spin–orbit coupling a gap in r²SCAN+rVV10 is usually too narrow, so it needn't be nearer the real one than the gap without."], "caution": "Some of these results are doubtful; see the notes after them.", "values": {"host_band_gap_eV": 1.07, "stable_charges": [2, 1, 0], "transition_levels": [{"charges": "+2/+1", "above_valence_band_eV": 0.23, "below_conduction_band_eV": 0.83}, {"charges": "+1/0", "above_valence_band_eV": 0.58, "below_conduction_band_eV": 0.49}]}, "structure": {"cell": {"a": 5.88, "c": 11.717}, "sites": [["Ga", "8d", 0.2749, 0.25, 0.125], ["Sb", "4a", 0, 0, 0], ["As", "4b", 0, 0, 0.5]], "relaxed_in": "r²SCAN+rVV10", "starting_structure": "a calculated one from the Alexandria database"}, "ground_state": {"method": "r²SCAN+rVV10", "program": "our DFT code", "energy_above_hull_meV_per_atom": 17, "magnetic_order": "none"}, "notes_on_the_results": {"notes": ["VASP then ran HSE06 on four of the defect's structures and on the perfect cell, with the atoms held. Those are the states that were stable in r²SCAN or might become so, and the hybrid hasn't tested any other charge. The valence-band top is the perfect cell's highest level, moved by HSE06's own step from its k-point to the true top, and the gap of 1.1 eV is HSE06's by our DFT code. These values leave out spin–orbit coupling, which narrows the ground state's gap by 0.15 eV. The step from the perfect cell's highest filled level to the valence-band top is 0.28 eV, by two HSE06 runs in our DFT code on r²SCAN+rVV10's structures: the perfect supercell at its one k-point, and the crystal's own cell on a k-mesh. Having only one k-point shifts that level, usually downwards through the exact exchange, and counting the step from it cancels that error.", "As the Fermi level rises through the gap, the defect's charge goes from +2 to +1, then 0. (+2/+1) lies 0.23 eV above the valence-band top and 0.83 eV below the conduction-band bottom. (+1/0) lies 0.58 eV above the valence-band top and 0.49 eV below the conduction-band bottom. No negative state was found to be stable in the gap (though the crossing (0/−1) lies only 0.46 eV inside the conduction band).", "Counting from the valence-band top, the study from r²SCAN+rVV10's energies, in the same gap, has (+2/+1) at 0.11 eV; (+1/0) at 0.48 eV.", "At a charge of +2, it has 2 As at 2.50 Å and 2 Sb at 2.68 Å, where Ga had 2 As at 2.46 Å and 2 Sb at 2.63 Å. At a charge of +1, with one unpaired electron and 75% of the atoms' spin on three As and two Sb, it has 2 As at 2.56 Å and 2 Sb at 2.71 Å, where Ga had 2 As at 2.46 Å and 2 Sb at 2.63 Å. At a charge of 0, it has 2 As at 2.62 Å and 2 Sb at 2.72 Å, where Ga had 2 As at 2.46 Å and 2 Sb at 2.63 Å.", "That near the valence-band top, and at so high a charge, (+2/+1) may not lie in the gap at all, given the error of the correction for the cell's size."]}, "run_times": {"this_property": ["Our DFT code, r²SCAN single point, 2 runs (8 atoms): 12 s (200 k-points) and 13 s (75 k-points) on 4 vCPUs.", "Our DFT code, r²SCAN single point with band energies, 3 runs (8 atoms): from 8 s (5×5×5 k-mesh, bands at 4 k-points) to 15 s (147 k-points, bands at 3 k-points) on 4 vCPUs (Intel Xeon), summing to 37 s.", "Our DFT code, HSE06 single point with band energies (8 atoms, 75 k-points, bands at 2 k-points): 61 s on 16 vCPUs (AMD EPYC).", "Our DFT code, r²SCAN DFPT Γ-point phonons, permittivity and Born charges with their ground state (8 atoms, 200 k-points, further k-points of its own for the field's response): 78 s on 16 vCPUs (AMD EPYC).", "pydefect, finite-size charge corrections, 28 runs: 2 to 3 s each on 4 vCPUs, summing to 65 s.", "Our DFT code, HSE06 single point of the perfect supercell for the step to the valence-band top (48 atoms, 1 k-point): 79 s on 16 vCPUs (Intel Xeon).", "Our DFT code, HSE06 single point with band edges for the step to the valence-band top (8 atoms, 125 k-points): 50 s on 16 vCPUs (Intel Xeon).", "Its runs, timed or not, include those on the perfect crystal, and the semilocal search for the defect's structures."]}}